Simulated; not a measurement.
{"material": "Fd-3m LiZn(110) on Fm-3m LaMg₃(110)", "family": "joints between two conductors", "design": {"substrate": "LaMg3", "film": "LiZn", "fit": 1}, "method": "One abrupt interface between two stoichiometric slabs in vacuum, at 0 K, with the film strained to the substrate. Indices are on the axes of each space group's standard setting. Each crystal was relaxed beforehand in r²SCAN+rVV10 in VASP. The learned potential PET-MAD ranked its faces and endings, and with D3 chose the arrangement, and but for magnetic metals and some other magnets set the film's thinning and inner displacements and each slab's far face, which DFT holds as they are. r²SCAN+rVV10 in our DFT code (PAW, 480 eV, dipole correction) relaxed up to 6 Å on each side of the interface, and the same atoms of each slab alone, for up to three pairs of endings. The values are those of the pair with the highest work of separation less the cost of its two cuts, which is the potential's less what the bare slabs gain in DFT.", "check_against_measurements": {"summary": "The works were compared with published values for 30 pairs. The 6 pairs of solid elements, whose values rest on estimated surface energies, were 0.27 J/m² off (root mean square), but the 24 of a metal on a carbide, nitride or boride, mostly measured as liquid drops and then raised by 28% (the median by which the solid metals' calculated surface energies exceed their liquids' measured surface tensions), were 1.3 J/m² too high on average, and their differences hardly beat predicting none (1.15 against 1.26 J/m²). The work functions of 41 faces, nearly all of elements, were 0.31 eV off, and 0.11 eV too low on average. Works between other compounds, and the distance, are unchecked. About a fifth of the library was added after this comparison: most of its magnets, ordered alloys and semimetals, every crystal of over 24 atoms, and those with Pr, Nd or a noble gas.", "properties": {"work of separation": {"bar": "missed, with an error in a change of 1.18 J/m², against a bar of 0.45 and 1.44 for predicting no change", "least_change_taken_as_resolved": "1.45 J/m²"}, "contact potential": {"bar": "missed, with an error in a change of 0.41 eV, against a bar of 0.30 and 0.82 for predicting no change", "least_change_taken_as_resolved": "0.45 eV"}}}, "warnings": ["Nothing tests how far the two crystals would react in time, or whether this interface could be grown. Other faces, endings or oxygen contents can give very different values."], "substrate": {"formula": "LaMg3", "space_group": "Fm-3m", "lattice_lengths_A": [7.47, 7.47, 7.47], "face": "(110)", "cells_in_the_ending": 1, "outer_planes_before_relaxing": "LaMg₃, LaMg₃ at 2.6 Å", "on_the_relaxed_bare_face": "each element's outermost atom lies at a depth of 0.0 Å for Mg and 0.2 Å for La", "bare_work_function_eV": 3.61}, "film": {"formula": "LiZn", "space_group": "Fd-3m", "lattice_lengths_A": [6.076, 6.076, 6.076], "face": "(110)", "cells_in_the_ending": 1, "outer_planes_before_relaxing": "Li₂Zn₂, Li₂Zn₂ at 2.1 Å", "on_the_relaxed_bare_face": "each element's outermost atom lies at a depth of 0.0 Å for Li and 0.3 Å for Zn", "note": "The lattice lengths are the unstrained crystal's, and the bare levels the strained film's.", "bare_work_function_eV": 3.84}, "fit": "3 cells of LiZn(110) on 2 of LaMg₃(110), with [1-1-2] along [001], in 78.9 Å² and 112 atoms; the film is strained by +0.4% and +0.4% in the plane and −0.1% along its normal", "values": {"work_of_separation_J_per_m2": 1.78, "shortest_distance_across_A": 2.69, "contact_potential_eV": 0.22}, "standard_errors": {}, "definitions": {"work_of_separation_J_per_m2": "The energy to part the interface into two relaxed slabs, with the film still strained.", "shortest_distance_across_A": "The shortest distance between an atom of the substrate and one of the film.", "contact_potential_eV": "The film's work function less the substrate's, on the bare faces that join."}, "search": ["the learned potential PET-MAD, with D3's dispersion, relaxed 32 placings, and has a work of separation of 1.78 J/m² for this one", "LaMg₃ ends, before relaxing and in one cell of its face, in LaMg₃, LaMg₃ at 2.6 Å", "LiZn ends, before relaxing and in one cell of its face, in Li₂Zn₂, Li₂Zn₂ at 2.1 Å"], "other_endings": [], "bonding": "shortest distance across 2.69 Å (Zn–Mg, the film's atom first); contacts within 1.17 times their covalent radii and 0.7 Å of both atoms' shortest: Zn–Mg 10.1 per nm² at 2.69–2.99 Å, Li–Mg 10.1 per nm² at 2.79–3.12 Å, Li–La 3.8 per nm² at 2.92–3.60 Å, Zn–La 6.3 per nm² at 2.94–3.45 Å", "structure": {"cell_A": [[0.0, 7.47, 0.0], [-10.564, 0.0, 0.0], [0.0, 0.0, 38.4]], "symbols": "La Mg Mg Mg La Mg Mg Mg La Mg Mg Mg La Mg Mg Mg La Mg Mg Mg La Mg Mg Mg La Mg Mg Mg La Mg Mg Mg La Mg Mg Mg La Mg Mg Mg Li Li Zn Zn Li Li Zn Zn Li Li Zn Zn Li Li Zn Zn Li Li Zn Zn Li Li Zn Zn Li Li Zn Zn Li Li Zn Zn Li Li Zn Zn Li Li Zn Zn Li Li Zn Zn Li Li Zn Zn Li Li Zn Zn Li Li Zn Zn Li Li Zn Zn Li Li Zn Zn Li Li Zn Zn Li Li Zn Zn", "substrate_atoms": 40, "positions_from_the_learned_potential_A": [[-5.29, 7.47, 7.44], [-5.29, 3.73, 7.62], [-2.65, 1.95, 7.29], [-2.65, 5.51, 7.28], [-2.64, 3.74, 9.97], [-2.64, 7.47, 9.99], [-5.28, 5.62, 10.06], [-5.28, 1.85, 10.06], [-5.28, 0.0, 12.63], [-5.28, 3.73, 12.63], [-2.64, 1.87, 12.63], [-2.64, 5.6, 12.63], [-2.64, 3.74, 15.19], [-2.63, 7.46, 15.28], [-5.28, 5.63, 15.3], [-5.27, 1.86, 15.25], [-5.25, 0.1, 17.93], [-5.29, 3.71, 17.78], [-2.56, 1.97, 17.84], [-2.68, 5.46, 17.91], [-0.01, 7.47, 7.44], [-0.01, 3.73, 7.62], [-7.93, 1.95, 7.29], [-7.93, 5.51, 7.28], [-7.92, 3.74, 9.97], [-7.92, 7.47, 9.99], [-0.0, 5.62, 10.06], [-0.0, 1.85, 10.06], [0.0, 0.0, 12.63], [0.0, 3.73, 12.63], [-7.92, 1.87, 12.63], [-7.92, 5.6, 12.63], [-7.92, 3.72, 15.18], [-7.92, 0.01, 15.3], [-10.54, 5.63, 15.3], [-0.0, 1.83, 15.34], [-0.03, 7.4, 18.01], [-10.54, 3.78, 17.84], [-7.93, 2.05, 17.96], [-7.94, 5.51, 17.85], [-7.8, 3.85, 31.11], [-0.02, 3.64, 31.12], [-1.64, 1.36, 30.83], [-9.7, 1.16, 30.83], [-0.78, 2.56, 28.77], [-10.55, 7.41, 28.76], [-8.73, 2.53, 28.94], [-9.65, 4.96, 28.94], [-7.89, 3.71, 26.74], [-10.48, 3.77, 26.74], [-8.76, 6.21, 26.77], [-9.61, 1.27, 26.77], [-0.81, 2.51, 24.63], [-10.51, 0.01, 24.69], [-8.72, 2.53, 24.67], [-9.66, 4.98, 24.63], [-7.88, 3.75, 22.51], [-10.51, 3.79, 22.42], [-1.71, 1.27, 22.51], [-9.6, 1.34, 22.65], [-0.97, 2.52, 20.33], [-0.0, 0.01, 20.88], [-8.93, 2.5, 20.42], [-9.53, 5.08, 20.25], [-0.76, 6.34, 31.11], [-3.55, 6.13, 31.12], [-5.16, 3.85, 30.83], [-2.66, 3.65, 30.83], [-4.3, 5.05, 28.77], [-3.51, 2.44, 28.76], [-1.68, 5.02, 28.94], [-2.61, 7.45, 28.94], [-0.85, 6.2, 26.74], [-3.44, 6.26, 26.74], [-1.72, 1.23, 26.77], [-2.57, 3.76, 26.77], [-4.39, 4.97, 24.62], [-3.43, 2.55, 24.7], [-1.76, 4.96, 24.65], [-2.58, 0.02, 24.64], [-0.87, 6.19, 22.68], [-3.43, 6.29, 22.49], [-5.24, 3.72, 22.42], [-2.59, 3.77, 22.44], [-4.22, 5.06, 20.35], [-3.68, 2.44, 20.4], [-1.5, 5.15, 20.36], [-2.63, 0.03, 20.07], [-4.28, 1.36, 31.11], [-7.07, 1.16, 31.12], [-8.68, 6.34, 30.83], [-6.18, 6.14, 30.83], [-7.82, 0.07, 28.77], [-7.03, 4.92, 28.76], [-5.2, 0.04, 28.94], [-6.13, 2.47, 28.94], [-4.37, 1.22, 26.74], [-6.96, 1.28, 26.74], [-5.24, 3.72, 26.77], [-6.09, 6.25, 26.77], [-7.87, 0.01, 24.68], [-7.04, 4.95, 24.71], [-5.23, 0.01, 24.63], [-6.09, 2.52, 24.61], [-4.27, 1.38, 22.71], [-6.99, 1.22, 22.52], [-8.77, 6.25, 22.52], [-6.17, 6.13, 22.63], [-7.86, 0.0, 20.28], [-6.87, 4.89, 20.39], [-5.17, 0.02, 20.84], [-6.24, 2.33, 20.26]], "relaxed_positions_A": [[-5.29, 7.47, 7.44], [-5.29, 3.73, 7.62], [-2.65, 1.95, 7.29], [-2.65, 5.51, 7.28], [-2.64, 3.74, 9.97], [-2.64, 7.47, 9.99], [-5.28, 5.62, 10.06], [-5.28, 1.85, 10.06], [-5.28, 0.0, 12.63], [-5.28, 3.73, 12.63], [-2.64, 1.87, 12.63], [-2.64, 5.6, 12.63], [-2.63, 3.74, 15.21], [-2.63, 7.46, 15.29], [-5.28, 5.61, 15.27], [-5.27, 1.87, 15.25], [-5.26, 0.05, 17.91], [-5.3, 3.71, 17.81], [-2.58, 1.97, 17.92], [-2.67, 5.43, 17.97], [-0.01, 7.47, 7.44], [-0.01, 3.73, 7.62], [-7.93, 1.95, 7.29], [-7.93, 5.51, 7.28], [-7.92, 3.74, 9.97], [-7.92, 7.47, 9.99], [-0.0, 5.62, 10.06], [-0.0, 1.85, 10.06], [0.0, 0.0, 12.63], [0.0, 3.73, 12.63], [-7.92, 1.87, 12.63], [-7.92, 5.6, 12.63], [-7.93, 3.72, 15.18], [-7.92, 0.01, 15.31], [-10.55, 5.62, 15.28], [0.0, 1.83, 15.31], [-0.02, 7.41, 17.96], [-10.53, 3.75, 17.92], [-7.93, 2.03, 17.99], [-7.94, 5.46, 17.94], [-7.81, 3.87, 31.21], [-0.03, 3.67, 31.22], [-1.65, 1.38, 30.94], [-9.71, 1.18, 30.94], [-0.79, 2.58, 28.87], [-10.56, 7.44, 28.87], [-8.74, 2.55, 29.04], [-9.66, 4.98, 29.04], [-7.9, 3.73, 26.85], [-10.49, 3.79, 26.85], [-8.77, 6.23, 26.88], [-9.62, 1.3, 26.88], [-0.8, 2.51, 24.71], [-10.51, 0.01, 24.76], [-8.71, 2.54, 24.72], [-9.66, 4.98, 24.68], [-7.88, 3.75, 22.54], [-10.52, 3.78, 22.49], [-1.72, 1.25, 22.54], [-9.59, 1.34, 22.68], [-0.98, 2.52, 20.39], [-0.0, 0.04, 20.88], [-8.93, 2.52, 20.44], [-9.54, 5.1, 20.3], [-0.77, 6.36, 31.21], [-3.56, 6.16, 31.22], [-5.17, 3.87, 30.94], [-2.67, 3.67, 30.94], [-4.31, 5.07, 28.87], [-3.52, 2.46, 28.87], [-1.69, 5.04, 29.04], [-2.62, 7.47, 29.04], [-0.86, 6.22, 26.85], [-3.45, 6.28, 26.85], [-1.73, 1.25, 26.88], [-2.58, 3.79, 26.88], [-4.38, 4.98, 24.68], [-3.42, 2.56, 24.78], [-1.75, 4.97, 24.72], [-2.59, 0.02, 24.7], [-0.88, 6.2, 22.73], [-3.46, 6.3, 22.55], [-5.25, 3.72, 22.46], [-2.59, 3.79, 22.48], [-4.23, 5.05, 20.4], [-3.68, 2.43, 20.46], [-1.51, 5.14, 20.43], [-2.62, 0.03, 20.13], [-4.29, 1.38, 31.21], [-7.08, 1.18, 31.22], [-8.69, 6.36, 30.94], [-6.19, 6.16, 30.94], [-7.83, 0.09, 28.87], [-7.04, 4.95, 28.87], [-5.22, 0.06, 29.04], [-6.14, 2.49, 29.04], [-4.38, 1.24, 26.85], [-6.97, 1.3, 26.85], [-5.25, 3.74, 26.88], [-6.1, 6.28, 26.88], [-7.87, 0.02, 24.76], [-7.04, 4.97, 24.78], [-5.24, 0.02, 24.71], [-6.08, 2.52, 24.69], [-4.26, 1.38, 22.77], [-6.98, 1.24, 22.58], [-8.77, 6.26, 22.56], [-6.16, 6.16, 22.66], [-7.86, 0.01, 20.32], [-6.86, 4.91, 20.45], [-5.17, 0.04, 20.84], [-6.23, 2.35, 20.27]], "largest_force_eV_per_A": 0.013}, "run_times": ["structure search with the learned potential PET-MAD and D3 (112 atoms): 144 s on 16 vCPUs (AMD EPYC).", "r²SCAN+rVV10 relaxation of a slab in our DFT code, 3 runs (40 to 112 atoms): 26 to 100 s each on 16 vCPUs (AMD EPYC).", "r²SCAN+rVV10 single point of a slab in our DFT code, 3 runs (40 to 112 atoms): 23 to 151 s each on 16 vCPUs (AMD EPYC, Intel Xeon)."]}